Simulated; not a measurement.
{"formula": "CrSn(PO4)2", "space_group": "P2_1/m", "property": "effective masses", "method": {"name": "r²SCAN+U without spin–orbit coupling or phonons, as the bare bands' conductivity masses, averaged over each edge's carriers at 300 K", "program": "The DFT code and BoltzTraP2 26.3.1"}, "notes": ["A carrier's mass is the harmonic mean over directions.", "The distance to the next band is the least at one k-point, among the states within 0.1 eV of the edge.", "The moments are held in their order, which a real crystal may have lost at 300 K. Another order, even of nearly the same energy, can halve or double a heavy mass.", "Values are capped at 50 mₑ. A heavier mass is only rough, and the interpolation's noise can make it far too light.", "These masses can depend strongly on the U, and with the same U two codes differed by a quarter in one of our tests. Real carriers in such a crystal may hop as small polarons, which are left out.", "The remaining notes are on the crystal's structure and ground state.", "In our tests on oxides, the gap in r²SCAN with a U missed measured ones by 0.5 eV on average, and was about as often too wide as too narrow.", "r²SCAN+U can choose the wrong magnetic order, or give one to a crystal that really has none."], "caution": "Some of these results are doubtful; see the notes after them.", "values": {"electron_mass_mₑ": 0.64, "electron_masses_by_direction_mₑ": {"along b": 0.41, "at 8° from [10−1]": 0.81, "at 29° from [101]": 0.95}, "electron_density_of_states_mass_mₑ": 0.66, "effective_density_of_conduction_states_at_300_K_per_cm3": 1.3e+19, "distance_to_the_next_conduction_band_of_its_spin_eV": 0.88, "hole_mass_mₑ": "over 50", "hole_masses_by_direction_mₑ": {"along b": "over 50", "at 15° from a": "over 50", "at 15° from the normal to the ab plane": "over 50"}, "hole_density_of_states_mass_mₑ": 34, "effective_density_of_valence_states_at_300_K_per_cm3": 5e+21, "distance_to_the_next_valence_band_of_its_spin_eV": 0.01}, "structure": {"cell": {"a": 4.934, "b": 6.034, "c": 9.96, "beta": 91.54}, "sites": [["Cr", "2e", 0.0912, 0.25, 0.2181], ["Sn", "2e", 0.4387, 0.25, 0.7174], ["P", "2e", 0.6085, 0.25, 0.4087], ["P", "2e", 0.8823, 0.25, 0.904], ["O", "2e", 0.1834, 0.25, 0.8701], ["O", "2e", 0.3051, 0.25, 0.3895], ["O", "2e", 0.6856, 0.25, 0.5597], ["O", "2e", 0.8532, 0.25, 0.053], ["O", "4f", 0.2741, 0.5554, 0.1687], ["O", "4f", 0.2556, 0.5457, 0.6591]], "relaxed_in": "r²SCAN+U (U = 1 eV on Cr)", "starting_structure": "a calculated one from the Materials Project"}, "ground_state": {"method": "r²SCAN+U", "program": "dft", "energy_above_hull_meV_per_atom": 95, "magnetic_order": "antiferromagnetic"}, "notes_on_the_results": {"notes": ["Holes: 270 mₑ along b, 7000 at 15° from a and 17000 at 15° from the normal to the ab plane, with a harmonic mean of 770. Their density-of-states mass, with all bands and valleys, is 33.9 mₑ. At the edge's own wavevector, the next band of its spin lies 0.01 eV lower. Among the states within 0.1 eV of the edge, that vertical distance is no smaller.", "The gap of these bands, 0.62 eV, is well under HSE06's, 1.83, but HSE06 can overstate the gaps of such compounds, so either may be the nearer.", "The magnetic cell is twice as large as the crystal's primitive cell. That folds the bands, so the next band can be the same one, brought from another wavevector."], "on_the_method": {"known_error": "We have no test on magnets or on bands as narrow as its holes', whose masses depend strongly on the functional and the U, and whose real carriers often hop as small polarons."}}, "run_times": {"this_property": ["r²SCAN+U single point with band energies, 7 runs (48 atoms, 63 k-points, spin-polarised): from 53 s (bands at 1 k-point) to 5.2 min (bands at 320 k-points) on 16 vCPUs (AMD EPYC), summing to 21 min.", "BoltzTraP2, band interpolation and Boltzmann transport (48 atoms, 6 bands, 598 irreducible k-points): 18 s on 4 vCPUs (AMD EPYC).", "Together these used 5.7 vCPU-hours."]}}